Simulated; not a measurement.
{"formula": "FrVMo2O8", "space_group": "P-3m1", "property": "band gap", "method": {"name": "HSE06, without phonons or spin–orbit coupling, but for the values that name the coupling", "program": "dft", "known_error": "In our tests on seven magnetic oxides of Ti or V, HSE06's gap was 0.9 to 2.2 eV wider than the measured one."}, "notes": ["Whether the gap is direct is judged in the zone of the magnetic cell, which is twice as large as the crystal's primitive cell and folds its bands.", "Excitations within a partly filled d shell can absorb light far below this gap.", "That is with the moments along c, and is only an estimate, since a magnet's band edges may be other states in the two methods.", "The remaining notes are on the crystal's structure and ground state.", "Nearly all the compounds of Fr from which the hull is built are copies of like elements' compounds, so a missing competing phase is likelier than usual.", "r²SCAN+U can choose the wrong magnetic order, or give one to a crystal that really has none."], "structure": {"cell": {"a": 5.724, "c": 8.297}, "sites": [["Fr", "1a", 0, 0, 0], ["V", "1b", 0, 0, 0.5], ["Mo", "2d", "1/3", "2/3", 0.2937], ["O", "2d", "1/3", "2/3", 0.0858], ["O", "6i", 0.1627, 0.8373, 0.3602]], "relaxed_in": "r²SCAN+U (U = 1 eV on V and 2.7 eV on Mo)", "starting_structure": "a guess, made by putting other elements into another crystal's structure, with its cell estimated from like compounds, by learned potentials and a fit to DFT's volumes"}, "values": {"band_gap_eV": 2.58, "gap_type": "indirect", "least_direct_gap_eV": 2.67, "band_gap_with_spin_orbit_eV": 2.58, "sizes_of_the_largest_moments_within_atomic_spheres_μB": {"V": 1.5}}, "ground_state": {"method": "r²SCAN+U", "program": "dft", "energy_above_hull_meV_per_atom": 0, "band_gap_eV": 1.36, "band_gap_with_spin_orbit_eV": 1.36, "magnetic_order": "antiferromagnetic"}, "notes_on_the_results": {"notes": ["Spin–orbit coupling doesn't change the gap in r²SCAN+U on this structure, and so is taken not to change HSE06's."]}, "run_times": {"this_property": ["HSE06 single point with band energies (24 atoms, 9 k-points, bands at 5 k-points, spin-polarised): 52 s on 32 vCPUs (Intel Xeon)."]}}